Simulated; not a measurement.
{"formula": "La8Co2Pt3", "space_group": "C2/m", "property": "orbital make-up of the electronic states", "method": {"name": "r²SCAN, with Löwdin's projections of the states", "program": "our DFT code", "known_error": "In our tests on 61 crystals, our DFT code and VASP agreed within 0.05 eV on a centre and 1 point on a share nine times in ten, but another choice of orbitals often changes a share by 10 to 60% of itself, and typically moves a centre by 0.1 eV, or by 0.3 for an early metal's d and 0.7 for a metal's p."}, "notes": ["Our DFT code projects the states on free atoms' orbitals, made orthogonal by Löwdin's method, and our own script averages over energy, so counts and shares are approximate.", "A shell's centre is the mean energy of the middle 80% of its filled states, over all its element's atoms, and its marks are the means around their 10% and 90% points. Its count includes its share of the bonds, so a formally empty shell has one too.", "Energies are from the Fermi level, and states are counted down to −12 eV, or −17 for La 5d. A shell may have gaps between its marks, so its centre is a mean and needn't be a level. Weight in a distant band can pull a mark far out, and the centre too.", "Densities of states are of both spins, and are converged to about 5%, except beside narrow peaks and in dips. Those at the Fermi level are averaged over about 0.1 eV, so beside a steep edge they take in its tail.", "The rest of the states lies in shells that aren't named, such as most elements' outer s, or in no orbital, as between the atoms. Most metals' empty p shells aren't projected on, so their neighbours' counts and shares take in part of that weight.", "The d shell of La is wide enough to take in part of the neighbours' states, so its weight in the filled states and at the Fermi level can be too high.", "The f shell of La is empty in the free atom, so its count is mixed in from other states, and its weight in the filled states and at the Fermi level depends much on the projection.", "These states are calculated without spin–orbit coupling, which would split Pt 5d.", "The remaining notes are on the crystal's structure and ground state.", "r²SCAN puts the magnetic metals Cr, Fe and Co too low in energy beside many of their compounds, so one that has been made can seem unstable, most of all where that element is among its competing phases."], "values": {"filled_shells": {"La 5d": {"electrons_per_atom": 2.1, "centre_eV": -1.94, "lower_mark_eV": -4.0, "upper_mark_eV": -0.3}, "La 4f": {"electrons_per_atom": 0.2, "centre_eV": -1.91, "lower_mark_eV": -4.0, "upper_mark_eV": -0.2}, "Co 3d": {"electrons_per_atom": 8.0, "centre_eV": -1.55, "lower_mark_eV": -1.9, "upper_mark_eV": -1.2}, "Pt 5d": {"electrons_per_atom": 8.9, "centre_eV": -3.81, "lower_mark_eV": -4.2, "upper_mark_eV": -3.3}}, "states_at_the_fermi_level_per_eV_per_atom": 0.78, "mean_states_per_eV_per_atom_in_ranges_from_the_fermi_level": {"−1.5 to 0 eV": 0.9, "−0.3 to 0 eV": 0.79, "0 to 0.3 eV": 0.87, "0 to 1.5 eV": 1.39}, "shares_at_the_fermi_level_percent": {"La 5d": 67, "La 4f": 7, "Co 3d": 4, "Pt 5d": 2, "the rest": 20}, "states_at_the_fermi_level_per_eV_per_atom_of_its_element": {"La 5d": 0.85, "La 4f": 0.085, "Co 3d": 0.19, "Pt 5d": 0.07}}, "structure": {"cell": {"a": 14.551, "b": 8.391, "c": 7.047, "beta": 109.43}, "sites": [["La", "4i", 0.1249, 0, 0.7386], ["La", "4i", 0.3648, 0, 0.2806], ["La", "8j", 0.133, 0.2418, 0.2665], ["Co", "4i", 0.2534, 0, 0.5027], ["Pt", "2a", 0, 0, 0], ["Pt", "4h", 0, 0.2526, 0.5]], "relaxed_in": "r²SCAN", "starting_structure": "a calculated one from the Alexandria database"}, "ground_state": {"method": "r²SCAN", "program": "our DFT code", "energy_above_hull_meV_per_atom": 113, "magnetic_order": "none"}, "notes_on_the_results": {"notes": ["Within 1.5 eV of the Fermi level the density of states, per eV and atom and averaged over about 0.1 eV, is highest (2.57) at the lower end of that range. Within 1.5 eV of the Fermi level it is lowest (0.49) at −0.50 eV."]}, "run_times": {"this_property": ["Our DFT code, r²SCAN single point with density of states (13 atoms, 150 k-points, 10×10×10 k-mesh for the density of states): 2.5 min on 16 vCPUs (Intel Xeon)."]}}